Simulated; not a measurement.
{"series": "Al in conducting carbides, on a non-metal's site", "what_changes": "the host", "about": "These values are gathered from the members' own records, and the series may have further members that aren't given here. A pair of members is compared in the methods that have both. The methods disagree on it if two put it in opposite orders, each by more than any stated margin, and it's otherwise too close to tell if one is within that margin. Signs are counted likewise. A percentage is null where the mean size is within the margin. Agreement between methods doesn't show that they're right.", "quantities": [{"quantity": "the solution energy from the guest's element, with the replaced atom going to its own pure element, in eV", "methods_and_checks": [{"for": ["Ti₃SiC₂ (C site)", "Ti₃SiC₂ (Si site)", "NbC (C site)", "Mo₂C (C site)", "hexagonal MoC (C site)", "HfC (C site)", "TaC (C site)", "Ta₂C (C site)", "W₂C (C site)"], "about": "Calculated in the DFT code at 0 K, at r²SCAN's structures, which began from a learned potential's search. The other methods are single points. These solution energies haven't been checked against measurements."}, {"for": ["VC (C site)"], "about": "The other methods are single points. These solution energies haven't been checked against measurements."}], "members": [{"member": "Ti₃SiC₂ (C site)", "r²SCAN": 5.88, "PBEsol": 5.57, "RPBE": 5.38, "optB86b-vdW": 5.5}, {"member": "Ti₃SiC₂ (Si site)", "r²SCAN": 0.24, "PBEsol": 0.51, "RPBE": 0.27, "optB86b-vdW": 0.36}, {"member": "VC (C site)"}, {"member": "NbC (C site)", "note": "Its own record lists a doubt.", "r²SCAN": 4.84, "PBEsol": 4.5, "RPBE": 4.44, "optB86b-vdW": 4.52}, {"member": "Mo₂C (C site)", "r²SCAN": 4.83, "PBEsol": 5.15, "RPBE": 4.8, "optB86b-vdW": 4.89}, {"member": "hexagonal MoC (C site)", "r²SCAN": 5.5, "PBEsol": 5.44, "RPBE": 5.19, "optB86b-vdW": 5.28}, {"member": "HfC (C site)", "r²SCAN": 5.34, "PBEsol": 4.79, "RPBE": 4.83, "optB86b-vdW": 4.9}, {"member": "TaC (C site)", "r²SCAN": 5.98, "PBEsol": 5.61, "RPBE": 5.57, "optB86b-vdW": 5.6}, {"member": "Ta₂C (C site)", "r²SCAN": 6.71, "PBEsol": 6.57, "RPBE": 6.4, "optB86b-vdW": 6.42}, {"member": "W₂C (C site)", "r²SCAN": 4.44, "PBEsol": 4.74, "RPBE": 4.47, "optB86b-vdW": 4.48}]}, {"quantity": "the migration barrier of the guest and a vacancy as a pair, along the easiest direction, in eV", "methods_and_checks": [{"for": ["Ti₃SiC₂ (Si site)", "NbC (C site)", "hexagonal MoC (C site)", "HfC (C site)", "TaC (C site)"], "about": "Calculated in the DFT code at 0 K, at r²SCAN's structures, which began from a learned potential's search. The other methods are single points. In compounds, activation energies were on average 51% off the measured ones, and 9 of 10 were too high. That misses our mark for the values."}, {"for": ["VC (C site)"], "about": "The other methods are single points. In compounds, activation energies were on average 51% off the measured ones, and 9 of 10 were too high. That misses our mark for the values."}], "members": [{"member": "Ti₃SiC₂ (Si site)", "r²SCAN": 1.03, "PBEsol": 1.06, "RPBE": 1.0, "optB86b-vdW": 0.99}, {"member": "VC (C site)"}, {"member": "NbC (C site)", "note": "Its own record lists a doubt.", "r²SCAN": 1.97, "PBEsol": 2.12, "RPBE": 1.86, "optB86b-vdW": 2.08}, {"member": "hexagonal MoC (C site)", "note": "A host atom's hop limits the path, and atoms can take wrong sites well under its top. Cycles with two host atoms on wrong sites weren't tried, so the barrier is an upper bound. Its own record lists a doubt.", "r²SCAN": 2.39, "PBEsol": 2.22, "RPBE": 2.1, "optB86b-vdW": 2.24}, {"member": "HfC (C site)", "r²SCAN": 3.01, "PBEsol": 2.91, "RPBE": 2.72, "optB86b-vdW": 2.97}, {"member": "TaC (C site)", "r²SCAN": 2.29, "PBEsol": 2.34, "RPBE": 2.1, "optB86b-vdW": 2.34}]}, {"quantity": "the activation energy at a fixed concentration of vacancies, in eV", "methods_and_checks": [{"for": ["Ti₃SiC₂ (Si site)", "NbC (C site)", "hexagonal MoC (C site)", "HfC (C site)", "TaC (C site)"], "about": "Calculated in the DFT code at 0 K, at r²SCAN's structures, which began from a learned potential's search. The other methods are single points. In compounds, activation energies were on average 51% off the measured ones, and 9 of 10 were too high. That misses our mark for the values."}, {"for": ["VC (C site)"], "about": "The other methods are single points. In compounds, activation energies were on average 51% off the measured ones, and 9 of 10 were too high. That misses our mark for the values."}], "members": [{"member": "Ti₃SiC₂ (Si site)", "r²SCAN": 1.06, "PBEsol": 1.07, "RPBE": 1.01, "optB86b-vdW": 1.02}, {"member": "VC (C site)"}, {"member": "NbC (C site)", "note": "Its own record lists a doubt.", "r²SCAN": 2.04, "PBEsol": 2.22, "RPBE": 1.95, "optB86b-vdW": 2.17}, {"member": "hexagonal MoC (C site)", "note": "A host atom's hop limits the path, and atoms can take wrong sites well under its top. Cycles with two host atoms on wrong sites weren't tried, so the barrier is an upper bound. Its own record lists a doubt.", "r²SCAN": 2.07, "PBEsol": 1.9, "RPBE": 1.81, "optB86b-vdW": 1.93}, {"member": "HfC (C site)", "r²SCAN": 2.92, "PBEsol": 2.81, "RPBE": 2.63, "optB86b-vdW": 2.87}, {"member": "TaC (C site)", "r²SCAN": 2.11, "PBEsol": 2.24, "RPBE": 1.98, "optB86b-vdW": 2.18}]}, {"quantity": "the binding energy of the lowest pair of the guest and a vacancy, positive where they attract, in eV", "methods_and_checks": [{"for": ["Ti₃SiC₂ (Si site)", "NbC (C site)", "hexagonal MoC (C site)", "HfC (C site)", "TaC (C site)"], "about": "Calculated in the DFT code at 0 K, at r²SCAN's structures, which began from a learned potential's search. The other methods are single points. In compounds, activation energies were on average 51% off the measured ones, and 9 of 10 were too high. That misses our mark for the values."}, {"for": ["VC (C site)"], "about": "The other methods are single points. In compounds, activation energies were on average 51% off the measured ones, and 9 of 10 were too high. That misses our mark for the values."}], "members": [{"member": "Ti₃SiC₂ (Si site)", "r²SCAN": -0.02, "PBEsol": -0.01, "RPBE": -0.01, "optB86b-vdW": -0.03}, {"member": "VC (C site)"}, {"member": "NbC (C site)", "note": "Its own record lists a doubt.", "r²SCAN": -0.08, "PBEsol": -0.09, "RPBE": -0.08, "optB86b-vdW": -0.09}, {"member": "hexagonal MoC (C site)", "note": "A host atom's hop limits the path, and atoms can take wrong sites well under its top. Cycles with two host atoms on wrong sites weren't tried, so the barrier is an upper bound. Its own record lists a doubt.", "r²SCAN": 0.31, "PBEsol": 0.31, "RPBE": 0.3, "optB86b-vdW": 0.31}, {"member": "HfC (C site)", "r²SCAN": 0.09, "PBEsol": 0.1, "RPBE": 0.09, "optB86b-vdW": 0.1}, {"member": "TaC (C site)", "r²SCAN": 0.17, "PBEsol": 0.1, "RPBE": 0.13, "optB86b-vdW": 0.16}]}]}